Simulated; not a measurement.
{"fragment": "Ru(cyclo[C(CHCH3)CHCHCHCHCH])(chd)", "formula": "RuC14H17", "abbreviations": {"chd": "1,3-cyclohexadiene, C6H8"}, "face": "Ru(0001)", "about": "Part of a network of reactions for the thermal atomic layer deposition of Ru on itself. The slab was cut from the crystal at rev-vdW-DF2's lattice (a = 2.711, c = 4.276 Å), and is 6.4 Å thick, with its lowest 50% of atoms held. In rev-vdW-DF2's tests of this slab with Cl, CO and an adatom, a finer k-mesh than the energies' moved an energy of adsorption by up to 0.01 eV (0.5%), a wider cell (where the site was the same) by 0.01 eV (0.6%), and more held layers by 0.07 eV (3.3%), where the percentages are of those energies' mean size.", "method": "Plane-wave PAW DFT. rev-vdW-DF2 made the structures and vibrations, from starts that learned potentials proposed, and r²SCAN+rVV10, optB88-vdW and RPBE are single points on those structures. optB88-vdW is close kin to rev-vdW-DF2, so their agreement shows little, and RPBE has no dispersion, so it binds large fragments too weakly. A star marks what is adsorbed. Each fragment is alone in its cell on a clean face, where a film that grows is crowded and rough. Energies are electronic, with no zero-point energy unless they say so. The slab is Ru100, with its lowest 50 atoms held, in a cell of 1.59 nm² by 25 Å, with a dipole correction. Its k-mesh is 2×2 shifted for structures and 3×3 shifted for energies, which are extrapolated from a Gaussian smearing of 0.2 eV. Each energy had a search for lower electronic states. rev-vdW-DF2's also tested for a magnet, and the other methods have spin only where it found one. Free molecules and solids were relaxed in rev-vdW-DF2 too, in cells and meshes of their own, and each method has one cutoff for them and the slab. Atoms count as bonded within 1.22 times the sum of their covalent radii plus 0.1 Å, and hollows of different stacking aren't told apart. Wavenumbers are with the slab held still, so by the reduced mass the stretch of a bond to one of its atoms is too low, by up to about half where that atom is much the lighter.", "search": "The learned potential PET-MAD relaxed 112 starts, which were made by docking it at random sites. It then tried 96 changes to the lowest. Another learned potential relaxed 144 more starts. DFT relaxed 5 of the proposed structures. Its state came from none of those searches' starts, but from a second search or a saddle's descent.", "known_errors": ["Against 9 binding energies of H, O and small molecules on Ru, Rh and Ir, derived from measurements, the mean absolute error was 0.33 eV (29% of the mean size) in rev-vdW-DF2, 0.49 (43%) in r²SCAN+rVV10, 0.33 (29%) in optB88-vdW and 0.29 (25%) in RPBE. In rev-vdW-DF2, all of them were too strong. RPBE's error is mostly that of NH₃ and two alkanes, which it binds too weakly or not at all. In rev-vdW-DF2, 7 differences between them of over 0.2 eV (0.61 on average) were 25% off, and 100% had the right sign. So rev-vdW-DF2 missed our pass mark (0.2 eV and 25%, with differences under 50% off and 85% right in sign). Trends between faces are barely tested. No measured case had a halogen, a precursor or a large ligand, or was on Mo or a compound.", "In all 26 whole reactions that were checked against tabulated enthalpies (of metal halides, carbonyls and RuO₄), all four methods put the way from the gaseous precursor to the film too far uphill, by a mean 1.6 to 1.9 eV a molecule (47% to 57% of the mean size). Their spread doesn't show this error, and how it's shared among the steps is unknown.", "A random 75 early fragments were searched again, about three times as hard and from another seed. In rev-vdW-DF2 that found a state over 0.1 eV lower (3% of a mean formation energy) in 6 of them, by at most 0.8 eV. The larger ones among them had had about 50 to 65 starts on PET-MAD, where later ones have 112."], "first_starts_that_became_something_else_on_PET-MAD": {"Ru(cyclo[C(CHCH3)CCHCHCHCH])(chd)* + H*": 2, "Ru(cyclo[C(CHCH3)CHCHCHCHCH])(cyclo[CCHCH2CH2CHCH])* + H*": 2, "Ru(cyclo[C(CHCH3)CHCHCHCHCH])(CHCHCH2CH2CHCH)*": 1, "Ru(cyclo[CCH(CHCH)CH(CH3)CHCH])(chd)*": 1, "others": 4}, "formation_energy_eV": {"reaction": "Ru(solid) + 14 CH4(g) → Ru(cyclo[C(CHCH3)CHCHCHCHCH])(chd)* + 19.5 H2(g)", "rev-vdW-DF2": 10.86, "r²SCAN+rVV10": 12.07, "optB88-vdW": 11.02, "RPBE": 16.37, "range": "5.51 eV, 44% of their mean size (1.21 eV without RPBE)", "signs": "agree"}, "in_rev-vdW-DF2": {"bonded": "Ru to 4 Ru; C to 1 Ru (×8); C to 2 Ru; H to 1 Ru", "bonds_to_the_slab_Å": {"Ru1–Ru(s)": [2.36, 2.37, 2.8, 3.15], "C8–Ru(s)": [2.32], "C9–Ru(s)": [2.22], "C11–Ru(s)": [2.3], "C13–Ru(s)": [2.19], "C15–Ru(s)": [2.36], "C17–Ru(s)": [2.18], "C19–Ru(s)": [2.24], "C21–Ru(s)": [2.39, 2.49], "H22–Ru(s)": [1.98], "C23–Ru(s)": [2.19]}, "own_bonds_Å": {"Ru1–C6": 2.1, "C2–C6": 1.53, "C6–C8": 1.49, "C8–C9": 1.47, "C9–C11": 1.43, "C11–C13": 1.46, "C13–C15": 1.45, "C8–C17": 1.47, "C15–C17": 1.43, "C19–C21": 1.44, "C21–H22": 1.14, "C21–C23": 1.45, "C23–C25": 1.53, "C25–C28": 1.53, "Ru1–C31": 2.1, "C19–C31": 1.47, "C28–C31": 1.53}, "bader_charge_e": -0.74, "bader_charges_e": {"Ru1": 0.29, "C2": 0.01, "C6": -0.16, "C8": -0.08, "C9": -0.11, "C11": -0.11, "C13": -0.1, "C15": -0.11, "C17": -0.12, "C19": -0.12, "C21": -0.18, "C23": -0.12, "C25": 0.04, "C28": 0.04, "C31": -0.16}, "work_function_eV": {"clean": 5.29, "with_it": 4.02}, "d_band_centre_of_the_bonded_atoms_when_clean_eV": -1.46, "largest_move_of_a_slab_atom_Å": 0.16, "wavenumbers_cm-1": "46 71 80 94 107 121 146 152 167 198 206 216 222 257 280 284 294 313 372 412 414 424 471 481 501 519 535 552 555 627 692 701 724 756 776 779 789 818 829 849 862 872 874 892 897 930 946 954 961 990 1014 1019 1034 1065 1084 1104 1122 1132 1137 1157 1164 1221 1240 1261 1277 1295 1306 1314 1333 1336 1348 1359 1367 1376 1410 1415 1422 1428 1438 2470 2827 2863 2882 2892 2897 2946 2949 2967 2972 2993 3001 3009 3016 3026 3035 3072", "poses_and_their_eV_above_it_on_the_structures_mesh": [["Ru to 4 Ru; C to 1 Ru (×8); C to 2 Ru; H to 1 Ru", 0.0], ["Ru to 3 Ru; C to 1 Ru (×7)", 0.49], ["Ru to 3 Ru; C to 1 Ru (×6); C to 2 Ru (×2); H to 1 Ru (×2)", 0.59], ["Ru to 4 Ru; C to 1 Ru (×5); C to 2 Ru; C to 3 Ru; H to 1 Ru", 0.77], ["Ru to 3 Ru; C to 1 Ru (×4); C to 3 Ru; H to 1 Ru", 0.97]], "structure_Å": "Ru1 0.00 0.00 1.86; C2 -1.36 1.60 3.73; H3 -2.31 1.61 3.17; H4 -1.42 2.37 4.52; H5 -1.30 0.63 4.24; C6 -0.16 1.86 2.82; H7 0.80 1.68 3.36; C8 -0.09 3.20 2.19; C9 1.20 3.92 2.17; H10 2.07 3.36 2.53; C11 1.27 5.34 2.16; H12 2.21 5.80 2.48; C13 0.08 6.19 2.14; H14 0.13 7.14 2.69; C15 -1.19 5.49 2.13; H16 -2.08 6.04 2.44; C17 -1.28 4.06 2.16; H18 -2.22 3.63 2.52; C19 0.20 -2.91 2.28; H20 -0.66 -3.57 2.44; C21 1.44 -3.56 1.94; H22 1.40 -4.70 1.97; C23 2.74 -2.97 2.21; H24 3.52 -3.72 2.40; C25 2.81 -1.75 3.13; H26 3.67 -1.86 3.81; H27 3.00 -0.83 2.55; C28 1.52 -1.56 3.94; H29 1.56 -0.60 4.48; H30 1.47 -2.35 4.72; C31 0.26 -1.68 3.09; H32 -0.67 -1.56 3.69; Ru(s) 0.00 -2.59 0.08; Ru(s) -1.49 -0.28 0.05; Ru(s) 1.49 -0.26 0.04; Ru(s) 0.01 2.18 0.11; Ru(s) 1.43 4.46 0.04; Ru(s) 0.02 6.80 0.04; Ru(s) -1.40 4.46 0.02; Ru(s) 1.37 -4.97 0.01; Ru(s) 2.76 -2.60 0.06"}, "notes_on_the_results": {"doubts": ["It has a ring that lies on the slab, and holds its Ru by only one carbon, so it's well on the way to splitting."]}, "run_times": ["a search for a fragment's poses with the learned potential PET-MAD (132 atoms): 1,517 s on 16 vCPUs (AMD EPYC).", "relaxations with a learned potential, and not DFT (132 atoms): 47 s on one shared H100.", "rev-vdW-DF2 relaxation of a slab, 6 runs (100 to 132 atoms): 82 to 1,806 s each on 16 vCPUs (AMD EPYC, Intel Xeon).", "rev-vdW-DF2 single point on a slab, with a search for lower electronic states, 3 runs (100 to 132 atoms): 47 to 929 s each on 16 vCPUs (AMD EPYC).", "r²SCAN+rVV10 single point on a slab, with a search for lower electronic states, 2 runs (100 to 132 atoms): 266 to 757 s each on 16 vCPUs (AMD EPYC, Intel Xeon).", "optB88-vdW single point on a slab, with a search for lower electronic states, 2 runs (100 to 132 atoms): 78 to 113 s each on 16 vCPUs (AMD EPYC).", "RPBE single point on a slab, with a search for lower electronic states, 2 runs (100 to 132 atoms): 54 to 118 s each on 16 vCPUs (AMD EPYC).", "rev-vdW-DF2 force constants of an adsorbate by finite differences in the DFT code, 6 runs (132 atoms): 1,197 to 6,258 s each on 16 vCPUs (AMD EPYC, Intel Xeon)."]}